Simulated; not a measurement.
{"formula": "Sr2VO3(PO4)", "space_group": "Cm", "property": "elastic stiffness", "method": {"name": "r²SCAN, from the stresses under strains of about 1% with the atoms relaxed, at 0 K", "program": "dft", "known_error": "In our tests of r²SCAN on semiconductors and insulators without moments, the bulk modulus was typically 6% from the measured one (167 crystals), and the shear modulus 4%, mostly too high (57)."}, "notes": ["The constants are the independent ones, in Voigt's notation, with x along a and y in the plane of a and b.", "The first three moduli are a polycrystal's, as Hill's means of Reuss's and Voigt's bounds, and they give the sound speeds and the Debye temperature. The hydrostatic bulk modulus is a single crystal's, in the limit of zero pressure. The minimum conductivity is Cahill's estimate of what vibrations alone would carry in the same solid fully disordered, at high temperature, and isn't the crystal's.", "An elastically stable crystal can still have unstable vibrations.", "The remaining notes are on the crystal's structure and ground state.", "In our tests on thirteen oxides of pentavalent V, the gap in r²SCAN was from 13% narrower than the measured one to 30% wider, and more often wider."], "caution": "Some of these results are doubtful; see the notes after them.", "values": {"bulk_modulus_GPa": 70.9, "shear_modulus_GPa": 22.4, "young_modulus_GPa": 60.9, "poisson_ratio": 0.36, "elastically_stable": true, "elastic_constants_GPa": {"C11": 153, "C12": 43.8, "C13": 54.2, "C22": 97.5, "C23": 59.4, "C33": 91.5, "C44": 39.5, "C55": 45.9, "C66": 21.7, "C15": -15.4, "C25": 25.3, "C35": 4.9, "C46": 25.9}, "density_g_per_cm3": 3.58, "hydrostatic_bulk_modulus_GPa": 68.8, "bulk_modulus_bounds_GPa": [68.8, 73.0], "shear_modulus_bounds_GPa": [11.2, 33.7], "universal_anisotropy_index": 10, "bulk_over_shear_modulus": 3.16, "young_moduli_along_x_y_z_GPa": [107, 45.5, 48.9], "linear_compressibilities_along_x_y_z_per_TPa": [2.33, 6.97, 5.22], "longitudinal_sound_speed_km_per_s": 5.31, "transverse_sound_speed_km_per_s": 2.51, "mean_sound_speed_km_per_s": 2.82, "debye_temperature_K": 336, "minimum_lattice_thermal_conductivity_W_per_m_K": 0.92}, "structure": {"cell": {"a": 7.415, "b": 9.676, "c": 4.862, "beta": 100.67}, "sites": [["Sr", "4b", 0, 0.1964, 0], ["V", "2a", 0.2993, 0, 0.5773], ["P", "2a", 0.7253, 0, 0.412], ["O", "2a", 0.1497, 0, 0.2742], ["O", "2a", 0.5287, 0, 0.5021], ["O", "2a", 0.8671, 0, 0.6824], ["O", "4b", 0.2346, 0.3686, 0.2395], ["O", "4b", 0.267, 0.1428, 0.7602]], "relaxed_in": "r²SCAN", "starting_structure": "a calculated one from the Open Quantum Materials Database"}, "ground_state": {"method": "r²SCAN", "program": "dft", "energy_above_hull_meV_per_atom": 37, "magnetic_order": "none"}, "notes_on_the_results": {"notes": ["The crystal is so anisotropic that its polycrystal's shear modulus, and what follows from that, is only a rough guide."]}, "run_times": {"this_property": ["r²SCAN relaxation in a fixed cell for the elastic constants, 9 runs (11 atoms, 120 k-points): from 6 s (4 steps) to 28 s (6 steps) on 16 vCPUs (AMD EPYC), summing to 2.4 min."]}}